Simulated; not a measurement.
{"formula": "BaCu5In", "space_group": "I-4m2", "property": "optical response and colour of a metal", "method": {"name": "r²SCAN", "program": "dft", "known_error": "In our tests on 21 metals, its reflectance near 633 nm missed the measured one by 4 percentage points in the median, but by 19 to 28 in copper, TiN and AuAl₂, and in an earlier test by 38 in VN."}, "notes": ["The spectrum is that of independent particles, without local fields or spin–orbit coupling. The free electrons' damping isn't calculated, but taken as 0.1 eV. The transitions between bands are smeared by 0.1 eV, and their lifetimes, which would smooth peaks and dips, are left out.", "A reflectance is a flat surface's at normal incidence, and the colour is that of its mirror reflection in daylight. They and ε are means over polarisations. The film is free-standing and has that mean ε, and the sunlight is AM1.5G. The sphere is far smaller than the wavelength, and a value for a range is a mean over photon energy. The dip is the lowest clear local minimum from 390 to 750 nm, and its place is only rough.", "r²SCAN puts the filled d bands of Cu too high, so any transitions from them begin too low, in a true metal by some tenths of an eV.", "The lowest plasmon is taken as the first energy at which ε₁ rises through zero with an ε₂ under 2, or under 5 if that zero is sharp. The strongest peak of energy loss can lie far higher. Over 8 eV ε₁ often grazes zero, so the plasmon can be many eV wide, and another zero could have counted. Its energy hasn't been tested against measurement."], "values": {"unscreened_plasma_energy_of_free_electrons_eV": 4.32, "least_unscreened_plasma_energy_over_polarisations_eV": 4.23, "polarisation_of_plasmon_and_onset": "none, as they are those of the mean ε", "lowest_plasmon_eV": 11.4, "interband_onset_eV": null, "reflectance_percent": {"450 nm": 50, "550 nm": 54, "633 nm": 68, "650 nm": 70}, "permittivity_at_633_nm": {"ε1": -11, "ε2": 12}, "dip_in_reflectance": {"wavelength_nm": 480, "reflectance_percent": 48}, "interband_ε2": {"0.5 eV": 96, "0.75 eV": 60, "1 eV": 35, "1.25 eV": 28, "1.5 eV": 27, "2 eV": 11, "3 eV": 11, "5 eV": 5.2}, "plasmonic_quality_−ε1/ε2_at_633_nm": 0.89, "colour_CIELAB": {"L*": 80, "a*": 8, "b*": 6, "C*": 10}, "sunlight_absorbed_by_an_opaque_piece_percent": 35, "daylight_through_a_10_nm_film_percent": 36, "width_of_hyperbolic_range_eV": 0.0, "absorption_of_a_small_sphere_in_water_um2_per_um3": {"400 to 700 nm": 21, "700 to 1350 nm": 4.4}, "mean_interband_ε2_from_800_to_2500_nm": 45}, "structure": {"cell": {"a": 6.718, "c": 5.349}, "sites": [["Ba", "2a", 0, 0, 0], ["Cu", "2c", 0, 0.5, 0.25], ["Cu", "8g", 0.317, 0.317, 0], ["In", "2d", 0, 0.5, 0.75]], "relaxed_in": "r²SCAN", "starting_structure": "a guess, made by putting other elements into a structure that a learned potential had relaxed, and scaling its cell"}, "ground_state": {"method": "r²SCAN", "program": "dft", "energy_above_hull_meV_per_atom": 204, "magnetic_order": "none"}, "notes_on_the_results": {"notes": ["The free electrons' plasma energy is 4.32 eV (4.4 across c and 4.2 along c). With the transitions between bands, the lowest plasmon lies at 11.40 eV, where the mean ε₁ rises through zero and ε₂, with the free electrons' part, is 1.1.", "Up to 8 eV, the mean ε₂ of the transitions between bands has a local peak of 13 at 2.8 eV. It is already over 1 at 0.3 eV, the lowest energy that is looked at, so no onset is given. A clear window, in which it stays under 1 just above the plasmon, is looked for only where the plasmon lies under 5 eV.", "At 633 nm, depending on the polarisation, it reflects 66% across c and 72% along c, a contrast of 6 points.", "The absorption of a small sphere of it in water has no strong, clear peak between 0.5 and 5 eV, but rises to 92 μm² per μm³ by 5 eV. The sphere's plasmon needs ε₁ near −3.5 and a small ε₂."]}, "run_times": {"this_property": ["r²SCAN single point with independent-particle optics (7 atoms, 8×8×8 k-mesh, 104 bands, k·p interpolation between the k-points): 80 s on 4 vCPUs (AMD EPYC)."]}}